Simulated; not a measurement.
{"reaction": "Pd(acac)2 + HF → PdF(acac) + Hacac", "what": "Exchange of acac in bis(acetylacetonato)palladium with HF, in the gas", "ligands": {"acac": "acetylacetonato"}, "about": "Each species is calculated as one uncharged molecule in vacuum, in its lowest form found, whatever its form in a real solid, liquid or vapour. Molecules are chosen to fill series, and some have never been made.", "series": ["Exchange of acac in M(acac)2 with HF, in the gas", "Exchange of acac in Pd(acac)2 with a co-reactant, in the gas"], "method": {"program": "The DFT code, in Gaussian basis sets, with all electrons and scalar relativity (X2C).", "structures": "Shapes, conformers and spins were searched with the learned potential OrbMol-v2. The lowest few of each spin were then relaxed in PBE0-D3(BJ), which also gave the harmonic vibrations. That used x2c-TZVPPall on C and H, and the energies' basis on other atoms.", "energies": "Single points on those structures, each with a search for lower electronic states, in x2c-TZVPPall (quadruple zeta from K on) with added diffuse functions, and with no counterpoise correction. Open shells are unrestricted, and so is a singlet where that lowers it. Each species has the spin that is lowest in ωB97M-V, which is the main method. ωB97M(2) is a double hybrid. Its second-order term can fail badly for a partly filled d shell, above all in the first row.", "CCSD(T)": "On restricted Hartree–Fock orbitals, in x2c-TZVPPall, plus MP2's change on going to x2c-QZVPPall with added diffuse functions. Hf to Hg instead have cc-pwCVTZ-PP and cc-pwCVQZ-PP, with core potentials. The valence is correlated, with any shells just under it, and the rest is frozen. It isn't extrapolated to a complete basis.", "thermal_terms": "An ideal gas at 1 bar, of rigid rotors with PBE0-D3(BJ)'s unscaled harmonic vibrations. The entropy of modes under about 100 cm⁻¹ is damped by Grimme's formula. Only one conformer counts, so entropies and free energies of floppy molecules are rough. All the methods share these terms, and the spin–orbit shift.", "charges_and_bond_orders": "Intrinsic charges and spin populations come from the DFT code's own form of intrinsic atomic orbitals, and bond orders are Wiberg–Mayer indices in similar orbitals.", "spin_orbit_coupling": "Its shift is that of self-consistent two-component PBE0, in a triple-zeta basis with spin–orbit core potentials on heavy atoms. A light degenerate radical has its first-order lowering instead, and a free F, Cl or Br atom has its hydride's shift plus that lowering (an atom's from the DFT code's built-in PBE atom)."}, "check_against_measurements": "This reaction counts as unchecked, as the check had too few cases like it. On 30 measured exchange enthalpies (nearly all the mean, per ligand, of replacing all of a centre's halides, methyls or hydrides with HF or water), ωB97M-V is off by a mean of 5 kJ/mol (11%), and passes the marks that were set beforehand.", "check_of_the_search": "Of 139 random reactions that were searched again, with 2.5 times the effort and other random starts, 0 of 263 species and 2 of 32 saddles came out over 4 kJ/mol lower. The largest fall in a barrier was 41 kJ/mol (13%). The reaction enthalpies moved by a mean of 0.1 kJ/mol (0.04%). That leaves out 1 whose repeat hadn't ended.", "products_less_reactants": {"enthalpy_at_298_K_kJ_per_mol": {"ωB97M-V": 151.0, "PBE0-D3(BJ)": 151.2, "r²SCAN-D4": 157.2, "ωB97M(2)": 168.5, "CCSD(T)": 175.9}, "agreement": "The 5 values agree on its sign. They span 25 kJ/mol, or 17% of ωB97M-V's.", "its_parts_kJ_per_mol": {"ωB97M-V electronic energy": 151.6, "spin–orbit shift": -0.8, "PBE0-D3(BJ) zero-point energy": 4.2, "heating to 298 K": -4.1}, "PBE0-D3(BJ)_entropy_at_298_K_J_per_mol_K": 76, "ωB97M-V_Gibbs_energy_at_1_bar_kJ_per_mol": {"298 K": 128, "500 K": 111, "700 K": 95}, "D3(BJ)_dispersion's_part_of_PBE0's_value_kJ_per_mol": 9.6}, "barrier": {"path": "One step, in the reactant's spin, in which one molecule of the co-reactant binds to the centre, and passes a hydrogen to the leaving ligand's donor atom. No other mechanism was searched, and one may be faster. Any complex of the two reactants isn't calculated here. Where a Lewis acid meets a base such as NH3 or H2O, the barrier from their complex can be higher by 100 kJ/mol or more.", "search": "It's the lowest found in 24 tries with the learned potential OrbMol-v2, refined in PBE0-D3(BJ). Only the potential's own saddle, which lies close by, was followed downhill to both sides.", "check_against_measurements": "This kind of step is unchecked, as the check had no such case. A check on 9 measured activation energies (of β-hydride elimination from alkyls of B, Al and Ga, and of the decay of SiH4, Si2H6 and GeH4) missed its marks, as only 5 gave a saddle in PBE0. With ωB97M-V added for such saddles, 9 of the same cases give one, and ωB97M-V is off by a mean of 10 kJ/mol (6.3%), and most on Si2H6, whose saddle lies under its products. Its changes between like molecules are 83% off, and too few are clear for a verdict.", "notes": ["In enthalpy the saddle lies below the separate products, so parting those takes more than this barrier."], "from_the_separate_reactants_to_the_saddle_without_tunnelling": {"enthalpy_at_298_K_kJ_per_mol": {"ωB97M-V": 61.8, "PBE0-D3(BJ)": 62.8, "r²SCAN-D4": 56.9, "ωB97M(2)": 71.7, "CCSD(T)": 74.3}, "agreement": "The 5 values agree on its sign. They span 17 kJ/mol, or 28% of ωB97M-V's.", "its_parts_kJ_per_mol": {"ωB97M-V electronic energy": 62.7, "spin–orbit shift": -0.4, "PBE0-D3(BJ) zero-point energy": 3.9, "heating to 298 K": -4.5}, "PBE0-D3(BJ)_entropy_at_298_K_J_per_mol_K": -126, "ωB97M-V_Gibbs_energy_at_1_bar_kJ_per_mol": {"298 K": 99, "500 K": 126, "700 K": 154}, "D3(BJ)_dispersion's_part_of_PBE0's_value_kJ_per_mol": -6.7}, "saddle_in_PBE0-D3(BJ)": {"imaginary_wavenumber_cm⁻¹": 173, "breaking": [{"bond": "F–H", "length_Å": 0.985, "order": 0.55}, {"bond": "Pd–O", "length_Å": 2.524, "order": 0.08}], "forming": [{"bond": "O–H", "length_Å": 1.437, "order": 0.23}, {"bond": "Pd–F", "length_Å": 2.339, "order": 0.12}], "moving_hydrogen's_intrinsic_charge_e": 0.44, "centre's_intrinsic_charge_e": 0.94, "atoms_Å": "Pd 0.000 0.000 0.000; C 3.054 -0.874 3.392; C 2.479 -0.579 2.037; O 1.490 0.209 2.026; C 3.076 -1.178 0.921; C 2.664 -1.168 -0.417; C 3.585 -1.769 -1.441; O 1.585 -0.738 -0.918; H 3.900 -1.557 3.357; H 3.357 0.063 3.864; H 2.266 -1.303 4.015; H 3.987 -1.727 1.114; H 4.489 -2.180 -0.997; H 3.857 -0.996 -2.162; H 3.053 -2.549 -1.989; C -3.763 1.163 1.483; C -2.738 0.387 0.714; O -1.552 0.805 0.861; C -3.140 -0.693 -0.074; C -2.296 -1.497 -0.841; C -2.880 -2.622 -1.643; O -1.039 -1.389 -0.949; H -3.513 1.130 2.544; H -3.723 2.209 1.175; H -4.768 0.777 1.332; H -4.194 -0.923 -0.095; H -3.960 -2.689 -1.530; H -2.422 -3.561 -1.329; H -2.632 -2.476 -2.696; F 1.164 1.976 0.460; H 1.441 1.379 1.194"}}, "rates": {"method": "Transition-state theory for this one path, with no tunnelling or recrossing, for a free precursor molecule in 100 Pa of the co-reactant. It's capped where the step or its reverse would outrun the collisions of hard spheres 5 Å across. Where the two bind by over about 90 kJ/mol, most of the precursor can be held as their complex, and reacts more slowly than this. It's the forward rate alone, in the high-pressure limit, so a small molecule at a reactor's pressure can be far slower, and a surface far faster. The rates aren't checked against measurements, and an error of 10 kJ/mol changes one 8-fold at 300 °C. The methods share their entropies, whose error can be tenfold too, and isn't in the spread.", "200 °C": {"log10_of_the_rate_per_s": {"ωB97M-V": -5.9, "PBE0-D3(BJ)": -5.9, "r²SCAN-D4": -6.6, "ωB97M(2)": -7.8, "CCSD(T)": -8.6}, "spread_across_methods_in_powers_of_ten": 2.8, "in_ωB97M-V": {"set_by": "the products' parting", "ΔH_kJ_per_mol": 148, "log10_of_the_prefactor_of_exp(−ΔH/RT)_per_s": 10.5}}, "300 °C": {"log10_of_the_rate_per_s": {"ωB97M-V": -3.0, "PBE0-D3(BJ)": -3.0, "r²SCAN-D4": -3.5, "ωB97M(2)": -4.6, "CCSD(T)": -5.3}, "spread_across_methods_in_powers_of_ten": 2.3, "in_ωB97M-V": {"set_by": "the products' parting", "ΔH_kJ_per_mol": 147, "log10_of_the_prefactor_of_exp(−ΔH/RT)_per_s": 10.4}}, "400 °C": {"log10_of_the_rate_per_s": {"ωB97M-V": -1.5, "PBE0-D3(BJ)": -1.6, "r²SCAN-D4": -1.4, "ωB97M(2)": -2.3, "CCSD(T)": -2.9}, "spread_across_methods_in_powers_of_ten": 1.5, "in_ωB97M-V": {"set_by": "the saddle", "ΔH_kJ_per_mol": 60, "log10_of_the_prefactor_of_exp(−ΔH/RT)_per_s": 3.2}}}, "species": [{"species": "Pd(acac)2", "name": "bis(acetylacetonato)palladium", "formula": "C10H14O4Pd", "spin": "singlet", "spins_tried": ["singlet", "triplet"], "starts_relaxed": {"by the learned potential": 38, "by DFT, until clearly higher": 3}, "in_PBE0-D3(BJ)": {"bonds_to_the_centre": [{"ligand": "acac", "count": 2, "binds": "by 2 of its 2 possible donor atoms", "distances_Å": {"Pd–O": [1.977, 1.977]}, "sum_of_those_bonds'_orders": 0.8, "ligand's_intrinsic_charge_e": -0.44}], "angles_degrees": {"O–Pd–O": [86, 94, 180]}, "centre's_charge_e": {"intrinsic": 0.88, "Bader": 1.0}, "dipole_moment_D": 0.0, "highest_filled_level_eV": -6.23, "orbital_gap_eV": 5.05, "zero_point_energy_kJ_per_mol": 596.9, "entropy_at_298_K_J_per_mol_K": 541, "strongest_harmonic_infrared_bands_[cm⁻¹,km/mol]": [[1453, 303], [1471, 152], [1508, 241], [1571, 646], [1638, 1031]], "atoms_Å": "Pd 0.000 0.000 0.000; C 3.077 0.939 2.755; C 2.403 0.389 1.534; O 1.157 0.599 1.488; C 3.168 -0.285 0.578; C 2.682 -0.847 -0.604; C 3.636 -1.538 -1.533; O 1.482 -0.841 -1.003; H 4.145 0.735 2.766; H 2.912 2.017 2.799; H 2.614 0.507 3.644; H 4.226 -0.378 0.771; H 4.656 -1.533 -1.155; H 3.606 -1.046 -2.506; H 3.307 -2.568 -1.682; C -3.637 1.536 1.533; C -2.683 0.845 0.605; O -1.482 0.840 1.004; C -3.168 0.283 -0.578; C -2.403 -0.389 -1.534; C -3.076 -0.938 -2.756; O -1.156 -0.598 -1.488; H -3.604 1.047 2.508; H -3.310 2.567 1.679; H -4.658 1.528 1.157; H -4.227 0.376 -0.770; H -4.146 -0.743 -2.762; H -2.901 -2.014 -2.808; H -2.621 -0.495 -3.644"}}, {"species": "HF", "name": "hydrogen fluoride", "formula": "HF", "smiles": "F", "spin": "singlet"}, {"species": "PdF(acac)", "name": "(acetylacetonato)fluoropalladium", "formula": "C5H7FO2Pd", "spin": "singlet", "spins_tried": ["singlet", "triplet"], "starts_relaxed": {"by the learned potential": 50, "by DFT, until clearly higher": 2}, "in_PBE0-D3(BJ)": {"bonds_to_the_centre": [{"ligand": "F", "count": 1, "distances_Å": {"Pd–F": 1.889}, "bond_order": 0.5, "relaxed_force_constant_N_per_m": 340, "ligand's_intrinsic_charge_e": -0.64}, {"ligand": "acac", "count": 1, "binds": "by 2 of its 2 possible donor atoms", "distances_Å": {"Pd–O": [1.955, 1.955]}, "sum_of_those_bonds'_orders": 0.98, "ligand's_intrinsic_charge_e": -0.32}], "angles_degrees": {"F–Pd–O": [93, 172], "O–Pd–O": [95]}, "centre's_charge_e": {"intrinsic": 0.96, "Bader": 1.03}, "dipole_moment_D": 6.4, "highest_filled_level_eV": -7.06, "orbital_gap_eV": 3.94, "zero_point_energy_kJ_per_mol": 303.1, "entropy_at_298_K_J_per_mol_K": 423, "strongest_harmonic_infrared_bands_[cm⁻¹,km/mol]": [[595, 128], [659, 69], [1442, 208], [1564, 323], [1630, 275]], "atoms_Å": "Pd 0.000 0.000 0.000; F -0.428 1.099 -1.475; C -3.705 -1.530 1.249; C -2.226 -1.288 1.215; O -1.868 -0.502 0.284; C -1.406 -1.909 2.156; C -0.019 -1.773 2.246; C 0.730 -2.504 3.316; O 0.701 -1.064 1.483; H -3.985 -2.230 2.032; H -4.217 -0.580 1.408; H -4.028 -1.912 0.280; H -1.887 -2.551 2.879; H 1.275 -1.783 3.928; H 0.070 -3.092 3.949; H 1.469 -3.159 2.852"}}, {"species": "Hacac", "name": "acetylacetone (enol)", "formula": "C5H8O2", "smiles": "CC(=O)/C=C(/C)O", "spin": "singlet"}], "run_times": ["search over shapes, conformers and spins, with the learned potential OrbMol-v2, 4 runs (2 to 29 atoms): 10 to 267 s each on 4 vCPUs (AMD EPYC).", "PBE0-D3(BJ) relaxations and vibrations, in the DFT code (29 atoms): 434 s on 16 vCPUs (AMD EPYC).", "single points in four functionals, with PBE0's charges and bond orders, in the DFT code, 2 runs (29 to 31 atoms): 385 to 386 s each on 16 vCPUs (AMD EPYC).", "PBE0-D3(BJ) relaxations and vibrations, in the DFT code, 2 runs (2 to 15 atoms): 4 to 47 s each on 4 vCPUs (AMD EPYC).", "single points in four functionals, with PBE0's charges and bond orders, in the DFT code, 2 runs (2 to 15 atoms): 9 to 66 s each on 4 vCPUs (AMD EPYC).", "PBE0-D3(BJ) relaxations and vibrations, in the DFT code (16 atoms): 260 s on 8 vCPUs (AMD EPYC).", "single points in four functionals, with PBE0's charges and bond orders, in the DFT code (16 atoms): 551 s on 8 vCPUs (AMD EPYC).", "PBE0 single points without and with spin–orbit coupling, in the DFT code, 2 runs (29 to 31 atoms): 27 to 44 s each on 16 vCPUs (AMD EPYC).", "CCSD(T) in a triple-zeta basis, and MP2 in a quadruple-zeta one, in the DFT code, 2 runs (29 to 31 atoms): 101 to 146 s each on one H100.", "PBE0 single points without and with spin–orbit coupling, in the DFT code, 2 runs (2 to 15 atoms): 3 to 7 s each on 4 vCPUs (AMD EPYC).", "CCSD(T) in a triple-zeta basis, and MP2 in a quadruple-zeta one, in the DFT code (2 atoms): 3 s on 4 vCPUs (AMD EPYC).", "PBE0 single points without and with spin–orbit coupling, in the DFT code (16 atoms): 28 s on 8 vCPUs (AMD EPYC).", "CCSD(T) in a triple-zeta basis, and MP2 in a quadruple-zeta one, in the DFT code, 2 runs (15 to 16 atoms): 54 to 501 s each on 16 vCPUs (AMD EPYC).", "search for the saddle point, with the learned potential OrbMol-v2 (31 atoms): 1,068 s on 4 vCPUs (AMD EPYC).", "PBE0-D3(BJ) saddle search and vibrations, in the DFT code (31 atoms): 277 s on 16 vCPUs (AMD EPYC)."]}